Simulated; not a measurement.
{"formula": "RbAl(SO4)2", "space_group": "P-3m1", "property": "orbital make-up of the electronic states", "method": {"name": "r²SCAN, with Löwdin's projections of the states", "program": "our DFT code", "known_error": "In our tests on 61 crystals, our DFT code and VASP agreed within 0.05 eV on a centre and 1 point on a share nine times in ten, but another choice of orbitals often changes a share by 10 to 60% of itself, and typically moves a centre by 0.1 eV, or by 0.3 for an early metal's d and 0.7 for a metal's p."}, "notes": ["Our DFT code projects the states on free atoms' orbitals, made orthogonal by Löwdin's method, and our own script averages over energy, so counts and shares are approximate.", "A shell's centre is the mean energy of the middle 80% of its filled states, over all its element's atoms, and its marks are the means around their 10% and 90% points. Its count includes its share of the bonds, so a formally empty shell has one too.", "Energies are from the valence-band top, and states are counted down to −12 eV, or −17 for Rb 4p. A shell may have gaps between its marks, so its centre is a mean and needn't be a level. Weight in a distant band can pull a mark far out, and the centre too.", "The shares of the highest filled and the lowest empty state are means over any states that are degenerate with them. Those within 0.3 eV can differ, since a flatter band nearby can outweigh that state.", "These states are calculated without spin–orbit coupling, which would split Rb 4p.", "The remaining notes are on the crystal's structure and ground state.", "The gap in r²SCAN is typically 20 to 30% too narrow, by our tests."], "caution": "Some of these results are doubtful; see the notes after them.", "structure": {"cell": {"a": 4.993, "c": 7.994}, "sites": [["Rb", "1a", 0, 0, 0], ["Al", "1b", 0, 0, 0.5], ["S", "2d", "1/3", "2/3", 0.297], ["O", "2d", "1/3", "2/3", 0.1159], ["O", "6i", 0.1727, 0.8273, 0.359]], "relaxed_in": "r²SCAN", "starting_structure": "a calculated one from the Materials Cloud three-dimensional crystals database, as copied in the data set Massive Atomic Diversity"}, "values": {"filled_shells": {"Rb 4p": {"electrons_per_atom": 6.0, "centre_eV": -7.95, "lower_mark_eV": -8.0, "upper_mark_eV": -7.7}, "Al 3p": {"electrons_per_atom": 0.8, "centre_eV": -7.46, "lower_mark_eV": -10.1, "upper_mark_eV": -3.0}, "S 3p": {"electrons_per_atom": 1.2, "centre_eV": -6.47, "lower_mark_eV": -8.5, "upper_mark_eV": -3.1}, "O 2p": {"electrons_per_atom": 5.0, "centre_eV": -3.09, "lower_mark_eV": -7.9, "upper_mark_eV": -0.4}}, "shares_within_0.3_eV_of_the_valence_band_top_percent": {"O 2p": 99, "the rest": 1}, "shares_within_0.3_eV_of_the_conduction_band_bottom_percent": {"O 2p": 3, "Al 3p": 1, "the rest": 95}, "shares_of_the_highest_filled_state_percent": {"O 2p": 100}, "shares_of_the_lowest_empty_state_percent": {"O 2p": 2, "the rest": 98}}, "ground_state": {"method": "r²SCAN", "program": "our DFT code", "energy_above_hull_meV_per_atom": 35, "magnetic_order": "none"}, "notes_on_the_results": {"notes": ["What a shell has below the lowest energy that is counted, as in the 2s bands of N, O and F, is left out, so its count can be short. That limit may run through a band here, so the marks and centres of Al 3p may depend on it.", "The highest energy at which Rb 4p holds most of the states is −7.83 eV, with no empty range between that and the next filled states.", "The rest of the states lies in shells that aren't named, such as most elements' outer s, or in no orbital, as between the atoms. At the conduction-band bottom it is so large that the named shells are a poor description. Most metals' empty p shells aren't projected on, so their neighbours' counts and shares take in part of that weight.", "The remaining notes are on the crystal's structure and ground state.", "The crystal lies 35 meV per atom above another structure of this formula, one from OQMD in space group P-3."]}, "run_times": {"this_property": ["Our DFT code, r²SCAN single point with density of states (12 atoms, 144 k-points, 1,183-point k-mesh for the density of states): 8 s on 16 vCPUs (AMD EPYC)."]}}